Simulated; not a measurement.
{"formula": "LiRuF6", "space_group": "R-3", "property": "surface energy and band edges", "of": {"face": "(0 1 -1 2)", "termination": "F, with 2 F at 1.30 Å beneath it as cut"}, "method": {"name": "r²SCAN on a slab, with HSE06 for the band edges that are marked so", "program": "dft", "known_error": "Magnets with a gap are untested, and on ten faces of other crystals ionisation energies were on average 0.8 eV too low in r²SCAN and 0.4 eV off in HSE06, and up to 1.7 and 1.1 too low."}, "notes": ["The slab was started in the crystal's magnetic order, and no other was tried at the face.", "The moments are sizes, for each element's outermost atoms, however deep those lie. Each is within a sphere whose radius is about 0.4 of its atom's shortest bond, so a change in that bond at the face changes the value by that alone.", "The cut parts a slightly buckled plane of atoms, and a face that ends in the whole plane can have very different values.", "The cut breaks 7.4 Li–F (2.01 Å) bonds per nm², for the two new faces together.", "The slab's atoms weren't shaken in DFT, so any distortion that orders the orbitals at the face may have been missed. In our tests with a U on six faces whose ions have a choice of orbitals, shaking lowered two surface energies, by 12 and 23%.", "The slab is bare and stoichiometric. A learned potential (PET-OMat) chose its cut and starting positions, from which r²SCAN relaxed it, with its middle held. A reconstruction may have been missed.", "The remaining notes are on the crystal's structure and ground state.", "r²SCAN can choose the wrong magnetic order, or give one to a crystal that really has none."], "caution": "Some of these results are doubtful; see the notes after them.", "values": {"surface_energy_J_per_m2": 0.15, "ionisation_energy_eV": 9.18, "electron_affinity_eV": 7.18, "ionisation_energy_hse06_eV": 10.58, "electron_affinity_hse06_eV": 6.95, "gap_at_face_eV": 2.0, "tensile_surface_stress_averaged_over_directions_N_per_m": 0.2, "outer_atoms_move_out_from_slab_middle_A": {"F": 0.07}, "moment_within_spheres_of_topmost_atoms_μB": {"Ru": 1.57}, "their_moment_within_spheres_in_the_crystal_μB": {"Ru": 1.62}}, "structure": {"cell": {"a": 5.026, "c": 13.505}, "sites": [["Li", "3a", 0, 0, 0], ["Ru", "3b", 0, 0, 0.5], ["F", "18f", 0.0141, 0.3831, 0.2467]], "relaxed_in": "r²SCAN", "starting_structure": "a calculated one from the Materials Project", "slab": {"atoms": 48, "thickness_A": 22.0, "surface_cell": {"a": 5.03, "b": 5.36, "gamma": 90.0}}}, "ground_state": {"method": "r²SCAN", "program": "dft", "energy_above_hull_meV_per_atom": 0, "magnetic_order": "antiferromagnetic"}, "notes_on_the_results": {"notes": ["The face is weakly bound and r²SCAN lacks long-range dispersion forces, so its surface energy may be too low.", "The remaining notes are on the crystal's structure and ground state.", "Without a U, the gap in r²SCAN of a compound with moments on an open d shell can be several times too narrow.", "The ground state leaves out spin–orbit coupling, which is strong on Ru, and can change or remove the moments, and with them the order and any gap."]}, "run_times": {"this_property": ["The learned potential PET-OMat, first guess at the structure, which DFT may not use (16 atoms): 24 s on 4 vCPUs (AMD EPYC).", "The learned potential PET-OMat, screening and relaxations of candidate slabs, 4 runs: from 1.7 min (at most 96 atoms, 1 face) to 8.2 min (at most 96 atoms, 13 faces) on 16 vCPUs, summing to 19 min.", "r²SCAN relaxation in a fixed cell (32 atoms, 12 k-points, spin-polarised, cell with vacuum, 6 steps): 3.0 min on 4 vCPUs (Intel Xeon Platinum 8259CL).", "r²SCAN single point, 2 runs (spin-polarised): 23 s (16 atoms, 4×4×4 k-mesh) and 97 s (32 atoms, 16 k-points, cell with vacuum) on 4 vCPUs (Intel Xeon).", "r²SCAN relaxation in a fixed cell, 5 runs (spin-polarised, cell with vacuum): from 38 s (48 atoms, 12 k-points, 6 steps) to 1.8 min (80 atoms, 8 k-points, 5 steps) on 16 vCPUs, summing to 5.3 min.", "r²SCAN single point, 10 runs (spin-polarised): from 7 s (16 atoms, 72 k-points) to 95 s (80 atoms, 12 k-points, cell with vacuum) on 16 vCPUs, summing to 6.1 min.", "r²SCAN single point with band energies, 3 runs (spin-polarised, cell with vacuum): from 54 s (48 atoms, 12 k-points, bands at 29 k-points) to 3.0 min (80 atoms, 12 k-points, bands at 29 k-points) on 16 vCPUs, summing to 4.9 min.", "r²SCAN single point with band energies (16 atoms, 32 k-points, bands at 1 k-point, spin-polarised): 11 s on 4 vCPUs (Intel Xeon).", "HSE06 single point (16 atoms, 32 k-points, spin-polarised): 18 s on 16 vCPUs (AMD EPYC).", "HSE06 single point, 3 runs (spin-polarised, cell with vacuum): from 78 s (32 atoms, 6 k-points) to 3.0 min (48 atoms, 6 k-points) on 16 vCPUs (Intel Xeon), summing to 5.7 min.", "Together these used 11 vCPU-hours.", "These runs were for 3 cuts of its faces together."]}}